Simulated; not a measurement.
{"formula": "Y2PtAu", "space_group": "Amm2", "property": "plasma frequency and Fermi velocity", "method": {"name": "r²SCAN", "program": "The DFT code and BoltzTraP2 26.3.1", "known_error": "In our tests on 28 metals, its plasma frequencies missed the measured ones by 13% in the median and were mostly too high, most of all in the magnets Fe and FeSn, at 1.7 and 2.6 times the measured."}, "notes": ["BoltzTraP2 interpolated the bands from 392 irreducible k-points. The sums over the Fermi surface are at 300 K, without spin–orbit coupling. The plasma frequency is Drude's, unscreened. All electrons are taken to have one mean free path λ, which isn't calculated. Correlations that make electrons heavier are left out."], "caution": "The crystal's structure or ground state is in some doubt; see the notes after the results.", "values": {"plasma_frequency_eV": 4.26, "rms_fermi_velocity_1e5_m_per_s": 5.35, "resistivity_times_mean_free_path_1e-16_ohm_m2": 15.7, "lowest_plasma_frequency_eV": 3.37, "highest_plasma_frequency_eV": 4.82, "resistivity_times_mean_free_path_along_best_axis_1e-16_ohm_m2": 12.8, "resistivity_times_mean_free_path_along_worst_axis_1e-16_ohm_m2": 24.6}, "structure": {"cell": {"a": 4.563, "b": 3.78, "c": 10.643}, "sites": [["Y", "2a", 0, 0, 0], ["Y", "2b", 0.5, 0, 0.2758], ["Pt", "2a", 0, 0, 0.7264], ["Au", "2b", 0.5, 0, 0.5524]], "relaxed_in": "r²SCAN", "starting_structure": "a calculated one from the Alexandria database"}, "ground_state": {"method": "r²SCAN", "program": "dft", "energy_above_hull_meV_per_atom": 10, "magnetic_order": "none"}, "notes_on_the_results": {"notes": ["The plasma frequency is 4.82 eV along a, 4.46 along b and 3.37 along c, with a root mean square of 4.26. On their own k-mesh, these sums have 0.56 states per eV and atom at the Fermi level.", "The resistivity times λ is 12.8 × 10⁻¹⁶ Ω m² along a, 13.9 along b and 24.6 along c, with a harmonic mean of 15.7.", "The remaining notes are on the crystal's structure and ground state.", "The crystal lies 10 meV per atom above another structure of this formula, one from Alexandria in space group P2_1/m."]}, "run_times": {"this_property": ["r²SCAN single point with band energies, 3 runs (4 atoms, 480 k-points): from 23 s (bands at 136 k-points) to 42 s (bands at 320 k-points) on 4 vCPUs (Intel Xeon), summing to 93 s.", "BoltzTraP2, band interpolation and Boltzmann transport, 2 runs (4 atoms): 5 s (3 bands, 136 irreducible k-points) and 5 s (4 bands, 392 irreducible k-points) on 4 vCPUs (AMD EPYC).", "Together these used 6.9 vCPU-minutes."]}}